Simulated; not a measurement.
{"formula": "TaRu2Rh", "space_group": "P4/mmm", "property": "optical response and colour of a metal", "method": {"name": "r²SCAN", "program": "dft", "known_error": "In our tests on 21 metals, its reflectance near 633 nm missed the measured one by 4 percentage points in the median, but by 19 to 28 in copper, TiN and AuAl₂, and in an earlier test by 38 in VN."}, "notes": ["The spectrum is that of independent particles, without local fields or spin–orbit coupling. The free electrons' damping isn't calculated, but taken as 0.1 eV. The transitions between bands are smeared by 0.1 eV, and their lifetimes, which would smooth peaks and dips, are left out.", "A reflectance is a flat surface's at normal incidence, and the colour is that of its mirror reflection in daylight. They and ε are means over polarisations. The film is free-standing and has that mean ε, and the sunlight is AM1.5G. The sphere is far smaller than the wavelength, and a value for a range is a mean over photon energy. The dip is the lowest clear local minimum from 390 to 750 nm, and its place is only rough.", "The lowest plasmon is taken as the first energy at which ε₁ rises through zero with an ε₂ under 2, or under 5 if that zero is sharp. The strongest peak of energy loss can lie far higher. Over 8 eV ε₁ often grazes zero, so the plasmon can be many eV wide, and another zero could have counted. Its energy hasn't been tested against measurement."], "structure": {"cell": {"a": 3.855, "c": 3.895}, "sites": [["Ta", "1a", 0, 0, 0], ["Ru", "2e", 0, 0.5, 0.5], ["Rh", "1c", 0.5, 0.5, 0]], "relaxed_in": "r²SCAN", "starting_structure": "a calculated one from the Alexandria database"}, "values": {"unscreened_plasma_energy_of_free_electrons_eV": 7.01, "least_unscreened_plasma_energy_over_polarisations_eV": 6.93, "polarisation_of_plasmon_and_onset": "none, as they are those of the mean ε", "lowest_plasmon_eV": 10.35, "interband_onset_eV": null, "reflectance_percent": {"450 nm": 63, "550 nm": 56, "633 nm": 56, "650 nm": 56}, "permittivity_at_633_nm": {"ε1": 3.5, "ε2": 26}, "dip_in_reflectance": {"wavelength_nm": 610, "reflectance_percent": 55}, "interband_ε2": {"0.5 eV": 78, "0.75 eV": 49, "1 eV": 36, "1.25 eV": 30, "1.5 eV": 26, "2 eV": 26, "3 eV": 32, "5 eV": 13}, "colour_CIELAB": {"L*": 80, "a*": 1, "b*": -6, "C*": 6}, "sunlight_absorbed_by_an_opaque_piece_percent": 33, "daylight_through_a_10_nm_film_percent": 14, "width_of_hyperbolic_range_eV": 0.0, "absorption_of_a_small_sphere_in_water_um2_per_um3": {"400 to 700 nm": 8.0, "700 to 1350 nm": 4.2}, "mean_interband_ε2_from_800_to_2500_nm": 41}, "ground_state": {"method": "r²SCAN", "program": "dft", "energy_above_hull_meV_per_atom": 40, "magnetic_order": "none"}, "notes_on_the_results": {"notes": ["The free electrons' plasma energy is 7.01 eV (7.0 across c and 6.9 along c). The mean ε₁ first rises through zero at 1.80 eV, but with an ε₂ of 27 that is too damped to count as a plasmon. The lowest zero that is sharp, or has little loss, is the plasmon at 10.35 eV.", "Up to 8 eV, the mean ε₂ of the transitions between bands has a local peak of 36 at 2.6 eV. It is already over 1 at 0.3 eV, the lowest energy that is looked at, so no onset is given. A clear window, in which it stays under 1 just above the plasmon, is looked for only where the plasmon lies under 5 eV.", "At 633 nm, depending on the polarisation, it reflects 53% across c and 60% along c, a contrast of 7 points.", "The absorption of a small sphere of it in water has no strong, clear peak between 0.5 and 5 eV, but rises to 34 μm² per μm³ by 5 eV. The sphere's plasmon needs ε₁ near −3.5 and a small ε₂.", "From 1.32 eV to 1.82 eV, ε₁ is negative for one polarisation and positive for another, and that is the widest of several such stretches. But to count as hyperbolic it has to be larger in size than ε₂ in both, and no such range is 0.05 eV wide. Within that stretch it comes nearest at 1.52 eV, where ε is −11 + 23i across c and 10 + 36i along c."]}, "run_times": {"this_property": ["r²SCAN single point with independent-particle optics (4 atoms, 1,008 k-points, 252-point k-mesh for the optics, 72 bands, k·p interpolation between the k-points): 35 s on 4 vCPUs (AMD EPYC)."]}}